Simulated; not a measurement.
{"formula": "Li3Y3TiS8", "space_group": "R-3m", "property": "refractive index and optical absorption", "method": {"name": "r²SCAN by independent particles, moved to HSE06's gap, without excitons, local fields, phonons or spin–orbit coupling", "program": "dft", "known_error": "In our tests on 54 crystals with direct gaps over 1.2 eV, it missed the refractive index measured below the gap by 3% on average, while Abbe numbers were about a quarter too high, and absorption near the edge was often only half the measured."}, "notes": ["The onsets share the error of HSE06's gap. In our tests on 150 semiconductors to which it gave 1 to 4 eV, HSE06 missed the measured gap by 0.3 eV on average, and was up to about 1 eV too narrow in ionic ones.", "The remaining notes are on the crystal's structure and ground state.", "The gap in r²SCAN is typically 20 to 30% too narrow, by our tests."], "values": {"refractive_index_at_long_wavelengths": 2.47, "electronic_permittivity": 6.08, "refractive_index_at_589_nm": 2.77, "refractive_index_at_589_nm_by_polarisation": {"across c": 2.86, "along c": 2.59}, "birefringence_at_long_wavelengths": 0.171, "birefringence_at_589_nm": 0.265, "abbe_number": null, "onset_of_direct_absorption_at_1_per_μm_eV": 2.27, "onset_above_band_gap_eV": 0.15, "onset_of_direct_absorption_at_10_per_μm_eV": 2.6, "direct_absorption_at_589_nm_per_μm": 0, "efficiency_of_an_ideal_solar_cell_0.5_μm_thick_by_direct_absorption_percent": 16.6}, "structure": {"cell": {"a": 7.682, "c": 18.365}, "sites": [["Li", "9d", 0.5, 0, 0.5], ["Y", "9e", 0.5, 0, 0], ["Ti", "3a", 0, 0, 0], ["S", "6c", 0, 0, 0.2491], ["S", "18h", 0.152, 0.848, 0.0783]], "relaxed_in": "r²SCAN", "starting_structure": "a calculated one from the Alexandria database"}, "ground_state": {"method": "r²SCAN", "program": "dft", "energy_above_hull_meV_per_atom": 19, "magnetic_order": "none"}, "notes_on_the_results": {"notes": ["Every transition is moved up by 0.68 eV, which makes the least direct gap 2.14 eV, as in HSE06. The band gap in HSE06 is 2.12 eV, and without phonons nothing is absorbed between the two.", "The transition across r²SCAN's least direct gap, at Γ, is weak: its Kane energy 2|p|²/m is 0.07 eV, as a mean over polarisations (0.00 across c and 0.22 along c). The first transition at that point whose mean Kane energy is 1 eV or more lies 1.21 eV higher.", "The polarisations' onsets lie close together: their spread, from where one reaches 1 per μm to where all do, is 0.07 eV.", "Up to 9 eV, the mean ε₂, smoothed by 0.1 eV, has peaks of 4.0 at 3.3 eV, 6.4 at 4.8 eV and 7.8 at 7.0 eV.", "The mean index rises by 0.3432 from 656 to 486 nm, for an Abbe number of 5.2, which doesn't count, since the crystal absorbs at or near those wavelengths.", "Sunlight (AM1.5G) offers 12.1 mA/cm² above the band gap of 2.12 eV, of which a film 500 nm thick on a mirror, with no reflection at its front, absorbs 9.9. With only the radiative loss of a perfect absorber with that gap, a film's efficiency would be 16.6%."]}, "run_times": {"this_property": ["HSE06 single point with band energies (15 atoms, 4×4×4 k-mesh, bands at 1 k-point): 29 s on 16 vCPUs (Intel Xeon).", "r²SCAN single point with independent-particle optics (15 atoms, 4×4×4 k-mesh, 131 bands, k·p interpolation between the k-points): 64 s on 4 vCPUs (Intel Xeon).", "r²SCAN single point with independent-particle optics (15 atoms, 4×4×4 k-mesh, 1 k-point for the optics, 42 empty bands): 20 s on 4 vCPUs (Intel Xeon).", "Together these used 13 vCPU-minutes."]}}